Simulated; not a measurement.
{"formula": "Cs2TaBr4F2", "space_group": "C2/m", "property": "relaxed structure and formation energy", "method": {"name": "r²SCAN+rVV10", "program": "dft"}, "notes": ["A learned potential took the relaxation's first steps, and DFT finished it. No distortion of lower symmetry was looked for, except any that an order of spins or orbitals brings, so the crystal may be unstable against one.", "The values with spin–orbit coupling rest on a further run, with no atom moved and the spins started along c. All the others leave it out.", "The hull is built from a list of measured and predicted phases of these elements, in the same method. Most of those were relaxed by a learned potential and then loosely by DFT, which in a few left the potential's cell as it was.", "In our tests the cohesive energies of 22 transition metals missed by 0.4 eV per atom on average, and a compound carries its elements' errors in proportion.", "A label such as Br1 counts that element's sites, in the structure's order.", "The formation energy is relative to bcc Cs, bcc Ta, solid Br₂ and F₂ molecules.", "Our list of phases has no other structure of this formula, so none was compared.", "Its gap is called direct or indirect in the zone of the magnetic cell, which is twice as large as the crystal's primitive cell and folds its bands.", "Without a U, the gap in r²SCAN+rVV10 of a compound with moments on an open d shell can be several times too narrow.", "The magnetic orders were compared without spin–orbit coupling, which is strong on Ta, and can change which is lowest.", "r²SCAN+rVV10 can choose the wrong magnetic order, or give one to a crystal that really has none."], "values": {"formation_energy_eV_per_atom": -2.179, "energy_above_hull_meV_per_atom": 22, "cohesive_energy_eV_per_atom": 4.13, "band_gap_eV": 1.52, "gap_is_direct": true, "least_direct_gap_eV": 1.52, "density_g_per_cm3": 4.67, "volume_Å3_per_atom": 31.75, "magnetic_order": "antiferromagnetic", "kind_of_order_is_decided_in_this_method": true, "net_moment_μB_per_formula_unit": 0.0, "formation_energy_with_spin_orbit_eV_per_atom": -2.176, "band_gap_with_spin_orbit_eV": 1.44, "dimensions_of_bonding": 3, "is_polar": false, "nearest_neighbours_Å": {"Ta–F": 1.91, "Ta–Br": 2.6, "Cs–F": 3.25}, "neighbours": {"Cs": "2 F at 3.25 Å (92° apart) and 8 Br (4 at 3.67, 2 at 3.70 and 2 at 3.73 Å)", "Ta": "2 F at 1.91 Å (180° apart) and 4 Br (2 at 2.60 and 2 at 2.61 Å) [TaF₂Br₄ octahedron]", "Br1": "1 Ta at 2.61 Å and 4 Cs (2 at 3.67 and 2 at 3.70 Å)", "Br2": "1 Ta at 2.60 Å and 4 Cs (2 at 3.67 and 2 at 3.73 Å)", "F": "1 Ta at 1.91 Å and 2 Cs at 3.25 Å"}, "lowest_mixture_of_other_formulas": [{"formula": "Cs2TaBr6", "space_group": "Fm-3m", "share_of_atoms": 0.467, "formation_energy_eV_per_atom": -1.569, "structure_is_by_analogy": true}, {"formula": "CsTaF6", "space_group": "R-3", "share_of_atoms": 0.296, "formation_energy_eV_per_atom": -3.561, "structure_is_by_analogy": true}, {"formula": "CsBr", "space_group": "Pm-3m", "share_of_atoms": 0.133, "formation_energy_eV_per_atom": -2.06, "structure_is_from": "the Materials Project"}, {"formula": "Cs2Ta3Br9", "space_group": "C2/m", "share_of_atoms": 0.104, "formation_energy_eV_per_atom": -1.336, "structure_is_from": "Alexandria"}], "energy_above_that_mixture_meV_per_atom": 22}, "structure": {"cell": {"a": 9.878, "b": 10.715, "c": 7.3, "beta": 132.3}, "sites": [["Cs", "4g", 0, 0.2112, 0], ["Ta", "2c", 0, 0, 0.5], ["Br", "4h", 0, 0.2436, 0.5], ["Br", "4i", 0.2869, 0, 0.9728], ["F", "4i", 0.1475, 0, 0.4183]], "relaxed_in": "r²SCAN+rVV10", "before_relaxation": {"source": "a calculated one, made by putting other elements into a structure from the Materials Project or the Crystallography Open Database and relaxing it with the learned potential PET-OMat", "space_group": "C2/m", "cell": {"a": 10.433, "b": 11.214, "c": 7.546, "beta": 132.84}, "sites": [["Cs", "4g", 0, 0.2152, 0], ["Ta", "2c", 0, 0, 0.5], ["Br", "4h", 0, 0.2333, 0.5], ["Br", "4i", 0.282, 0, 0.9593], ["F", "4i", 0.1351, 0, 0.4104]]}}, "notes_on_the_results": {"on_the_method": {"known_error": "On compounds with a large volume per atom in our tests, it missed measured formation enthalpies by 0.06 eV per atom and volumes by 1.7% on average. Its competing phases and elements may have used any of our builds. Put on one zero, their energies agreed within 0.13 meV per atom in nine of ten, but about one magnetic run in fifty ended in another state."}}, "run_times": {"relaxation_and_ground_state": ["r²SCAN+rVV10 single point, 9 runs: from 10 s (9 atoms, 3×3×3 k-mesh, light settings) to 24 s (18 atoms, 12 k-points, spin-polarised, light settings) on 4 vCPUs (Intel Xeon), summing to 2.4 min.", "r²SCAN+rVV10 single point, 7 runs (spin-polarised): from 8 s (18 atoms, 16 k-points, light settings) to 22 s (9 atoms, 5×5×5 k-mesh) on 16 vCPUs, summing to 84 s.", "r²SCAN+rVV10 relaxation (9 atoms, 36 k-points, spin-polarised, 6 steps): 15 s on 16 vCPUs (Intel Xeon).", "r²SCAN+rVV10 single point with band energies, 3 runs (18 atoms, spin-polarised): from 24 s (16 k-points, bands at 12 k-points) to 63 s (64 k-points, bands at 36 k-points) on 16 vCPUs (Intel Xeon), summing to 2.2 min.", "r²SCAN+rVV10+SOC single point with band energies (18 atoms, 16 k-points, bands at 12 k-points): 40 s on 16 vCPUs (Intel Xeon).", "Together these used 82 vCPU-minutes."]}}